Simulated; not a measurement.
{"formula": "Cs2RbPtO2", "space_group": "Pnnm", "property": "refractive index and optical absorption", "method": {"name": "r²SCAN+rVV10 by independent particles, moved to HSE06's gap, without excitons, local fields, phonons or spin–orbit coupling", "program": "dft", "known_error": "We have no test on magnets, and in our tests on 54 other crystals with direct gaps over 1.2 eV, it missed the refractive index measured below the gap by 3% on average."}, "notes": ["Spin–orbit coupling, which is left out, may change the gap and this spectrum.", "The onsets share the error of HSE06's gap. In our one test on a magnet of a 4d or 5d metal HSE06's gap was about 2 eV wider than the measured one, and in 44 magnetic insulators of 3d metals it missed by 0.7 eV on average.", "The remaining notes are on the crystal's structure and ground state.", "Without a U, the gap in r²SCAN+rVV10 of a compound with moments on an open d shell can be several times too narrow.", "The magnetic orders were compared without spin–orbit coupling, which is strong on Pt, and can change which is lowest.", "r²SCAN+rVV10 can choose the wrong magnetic order, or give one to a crystal that really has none."], "caution": "Some of these results are doubtful; see the notes after them.", "values": {"refractive_index_at_long_wavelengths": 2.03, "electronic_permittivity": 4.14, "refractive_index_at_589_nm": 1.89, "refractive_index_at_589_nm_by_polarisation": {"along a": 1.86, "along b": 1.93, "along c": 1.89}, "birefringence_at_long_wavelengths": 0.07, "birefringence_at_589_nm": 0.081, "abbe_number": null, "onset_of_direct_absorption_at_1_per_μm_eV": 1.68, "onset_above_band_gap_eV": 0.09, "onset_of_direct_absorption_at_10_per_μm_eV": 1.72, "direct_absorption_at_589_nm_per_μm": 0.4, "efficiency_of_an_ideal_solar_cell_0.5_μm_thick_by_direct_absorption_percent": 13.2}, "structure": {"cell": {"a": 6.195, "b": 11.28, "c": 4.574}, "sites": [["Cs", "4g", 0.3955, 0.2351, 0], ["Rb", "2a", 0, 0, 0], ["Pt", "2c", 0, 0.5, 0], ["O", "4g", 0.2534, 0.6009, 0]], "relaxed_in": "r²SCAN+rVV10", "starting_structure": "a calculated one from the Alexandria database"}, "ground_state": {"method": "r²SCAN+rVV10", "program": "dft", "energy_above_hull_meV_per_atom": 20, "magnetic_order": "antiferromagnetic"}, "notes_on_the_results": {"notes": ["Every transition is moved up by 1.32 eV, which makes the least direct gap 1.68 eV, as in HSE06. The band gap in HSE06 is 1.59 eV, and without phonons nothing is absorbed between the two.", "The transition across r²SCAN+rVV10's least direct gap is forbidden or nearly so: its Kane energy 2|p|²/m is under 0.01 eV. The first transition at that point whose mean Kane energy is 1 eV or more lies 2.47 eV higher. But absorption is strong just above that gap, so the transition across the least direct gap doesn't describe the edge.", "Up to 9 eV, the mean ε₂, smoothed by 0.1 eV, has peaks of 0.30 at 2.7 eV, 6.2 at 4.2 eV and 3.9 at 5.5 eV.", "Light of 589 nm lies above the direct gap, so the index there is the real part of a complex one, which we haven't tested and which can change fast with the wavelength. The mean index rises by 0.3769 from 656 to 486 nm, for an Abbe number of 2.4, which doesn't count, since the crystal absorbs at or near those wavelengths.", "Sunlight (AM1.5G) offers 25.8 mA/cm² above the band gap of 1.59 eV, of which a film 500 nm thick on a mirror, with no reflection at its front, absorbs 11.3 by direct transitions. With only the radiative loss of a perfect absorber with that gap, a film's efficiency would be 13.2%. That is as uncertain as the absorption near the edge.", "The shift exceeds the gap that it corrects, so the strength of the absorption near the edge is uncertain. Where that absorption is strong, the index is uncertain too, even at long wavelengths. In a magnet one shift for all transitions is crude, and those within an ion's own shell, which colour many such crystals, are missing. If p, d or f levels of Pt form a band edge, spin–orbit coupling mixes them, which can brighten a weak or forbidden transition, though not one that parity forbids.", "The order of its spins splits polarisations that the given structure makes alike, so the spread of the onsets is unsure, and the birefringence may owe something to that order.", "HSE06 can hold up moments and open a false gap in a compound of a 4d or 5d metal that is really a metal, as many ruthenates and molybdates are."]}, "run_times": {"this_property": ["HSE06 single point with band energies (24 atoms, 16 k-points, bands at 6 k-points, spin-polarised): 74 s on 32 vCPUs (Intel Xeon).", "r²SCAN+rVV10 single point with independent-particle optics (24 atoms, 60 k-points, 30-point k-mesh for the optics, 249 bands, k·p interpolation between the k-points, spin-polarised): 3.6 min on 16 vCPUs (Intel Xeon).", "r²SCAN+rVV10 single point with independent-particle optics (24 atoms, 60 k-points, 1 k-point for the optics, 51 empty bands, spin-polarised): 63 s on 16 vCPUs (Intel Xeon).", "Together these used 1.9 vCPU-hours."]}}